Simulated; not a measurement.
{"formula": "Fr2SiP2", "space_group": "Ibam", "property": "spin–orbit splittings at the band edges", "method": {"name": "r²SCAN with spin–orbit coupling", "program": "dft", "known_error": "In our tests on 11 semiconductors with no atom heavier than tellurium, r²SCAN's split-off energies were typically 5% under the measured ones (in Carrier and Wei, arXiv:cond-mat/0403409), while its gaps are usually too narrow, and its spin splittings have had only one test against measurement (Sakano et al., arXiv:1205.3005)."}, "notes": ["The bands, and so the gap, were made self-consistent with spin–orbit coupling, with no atom moved.", "The crystal has an inversion, which with time reversal keeps every level twofold, so no band's spins are split.", "Coordinates of k are in the reciprocal axes of the conventional cell.", "The remaining notes are on the crystal's structure and ground state.", "Nearly all the compounds of Fr from which the hull is built are copies of like elements' compounds, so a missing competing phase is likelier than usual.", "The gap in r²SCAN+rVV10 is typically 20 to 30% too narrow, by our tests."], "values": {"r²SCAN_gap_without_the_coupling_eV": 1.44, "r²SCAN_gap_with_the_coupling_eV": 1.45, "valence_top_at": "zone-boundary point k = (0, 1, 0)", "conduction_bottom_at": "near k = (0, 0, 0.44)", "valence_spin_splitting_meV": 0, "valence_spin_splitting_coefficient_α_eV_Å": 0, "conduction_spin_splitting_meV": 0, "conduction_spin_splitting_coefficient_α_eV_Å": 0}, "structure": {"cell": {"a": 7.574, "b": 14.443, "c": 6.204}, "sites": [["Fr", "8j", 0.1664, 0.3492, 0], ["Si", "4a", 0, 0, 0.25], ["P", "8j", 0.1505, 0.0849, 0]], "relaxed_in": "r²SCAN+rVV10", "starting_structure": "a guess, made by putting other elements into another crystal's structure, with its cell estimated from like compounds, by learned potentials and a fit to DFT's volumes"}, "ground_state": {"method": "r²SCAN+rVV10", "program": "dft", "energy_above_hull_meV_per_atom": 0, "magnetic_order": "none"}, "notes_on_the_results": {"notes": ["Without the coupling, neither edge is a threefold level that lies clear of the other bands, so no split-off energy is given."]}, "run_times": {"this_property": ["r²SCAN single point, 2 runs (10 atoms): 20 s (32 k-points) and 29 s (120 k-points) on 4 vCPUs (Intel Xeon).", "r²SCAN single point with band energies, 4 runs (10 atoms, 32 k-points): from 18 s (bands at 10 k-points) to 45 s (bands at 61 k-points) on 4 vCPUs (Intel Xeon), summing to 2.2 min.", "r²SCAN+SOC single point with band energies (10 atoms, 32 k-points, with a search for the band edges over many further k-points): 4.8 min on 16 vCPUs (Intel Xeon).", "Together these used 89 vCPU-minutes."]}}